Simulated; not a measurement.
{"formula": "Sr6YAl(BO3)6", "space_group": "R-3", "property": "point defect", "of": {"defect": "B vacancy"}, "method": {"name": "r²SCAN supercell at one k-point, searched from several starting structures in PBEsol, corrected for its size, and set against HSE06's band edges", "program": "VASP 6.6.1, with our DFT code for the band edges and the permittivity, and pydefect 0.10.1 for the correction"}, "notes": ["Charges from +3 to −3 were calculated, in a supercell of 128 atoms whose images lie 12.2 Å apart. There, at one mean-value k-point, away from Γ, VASP relaxed 44 defect structures with PBEsol, and then, with r²SCAN, the best at each charge that the defect held. A relaxation stops, often at its first step in the second functional, once it is predicted to gain under 4 meV more in the first or 8 meV in the second, and that gain is counted. One that runs out of steps may have up to 50 meV left. The size correction (after Kumagai and Oba) uses a static permittivity of 10.1 to 10.4 by axis.", "At a charge of −1 or above, the vacancy's holes can bond the anions around it in many ways. So further starting structures brought those anions together, or moved one towards the empty site. The most promising new structures, if any, were also relaxed in r²SCAN, and count where it finds them clearly lower. A still lower one isn't ruled out.", "The remaining notes are on the crystal's structure and ground state.", "The gap in r²SCAN is typically 20 to 30% too narrow, by our tests."], "caution": "Some of these results are doubtful; see the notes after them.", "values": {"host_band_gap_eV": 6.82, "stable_charges": [2, 1, 0, -1, -2, -3], "transition_levels": [{"charges": "+2/+1", "above_valence_band_eV": 0.95, "below_conduction_band_eV": 5.87}, {"charges": "+1/0", "above_valence_band_eV": 2.08, "below_conduction_band_eV": 4.74}, {"charges": "0/-1", "above_valence_band_eV": 2.4, "below_conduction_band_eV": 4.42}, {"charges": "-1/-2", "above_valence_band_eV": 3.07, "below_conduction_band_eV": 3.75}, {"charges": "-2/-3", "above_valence_band_eV": 3.26, "below_conduction_band_eV": 3.56}], "formation_energy_with_fermi_level_at_valence_band_top_eV": {"+2": 0.48, "+1": 1.43, "0": 3.51, "-1": 5.91, "-2": 8.98, "-3": 12.24}, "formation_energy_with_fermi_level_in_mid_gap_eV": 2.01, "growth_for_these_energies": {"favours_the_defect": "most", "chemical_potentials_from_elements_at_0_K_eV": {"B": -5.57}, "in_equilibrium_with": ["O₂ gas at 1000 K and 1 bar", "solid Sr₃(BO₃)₂ from the Materials Project", "solid YAlO₃ from the Materials Project"]}, "opposite_growth": {"chemical_potentials_from_elements_at_0_K_eV": {"B": -0.18}, "in_equilibrium_with": ["solid YBO₃ from the Materials Project", "solid SrAlB₃O₇ (structure by analogy)", "solid SrB₆ from the Materials Project", "solid SrB₄O₇ from the Materials Project"], "adds_to_formation_energy_eV": 5.39}, "unpaired_electrons": {"+2": 1, "+1": 0, "0": 1, "-1": 0, "-2": 1, "-3": 0}, "capture_of_a_carrier": {"charge_before": -2, "captures": "electron", "zero_phonon_line_eV": 3.56, "relaxation_energy_eV": 1.38, "mean_phonon_energy_meV": 50, "huang_rhys_factor": 27.4, "classical_barrier_to_nonradiative_capture_eV": 0.86, "emission_peak_if_radiative_eV": 2.18, "emission_width_at_300_K_eV": 0.72}}, "structure": {"cell": {"a": 12.164, "c": 9.089}, "sites": [["Sr", "18f", 0.042, 0.4725, 0.3045], ["Y", "3a", 0, 0, 0], ["Al", "3b", 0, 0, 0.5], ["B", "18f", 0.0573, 0.1901, 0.244], ["O", "18f", 0.0088, 0.2633, 0.195], ["O", "18f", 0.0312, 0.8701, 0.151], ["O", "18f", 0.0413, 0.1494, 0.3884]], "relaxed_in": "r²SCAN", "starting_structure": "a calculated one from the Materials Cloud three-dimensional crystals database, as copied in the data set Massive Atomic Diversity"}, "ground_state": {"method": "r²SCAN", "program": "our DFT code", "energy_above_hull_meV_per_atom": 0, "magnetic_order": "none"}, "notes_on_the_results": {"notes": ["Aligned by the mean electrostatic potential, HSE06's valence-band top lies 0.85 eV below r²SCAN's, and its conduction-band bottom 0.22 eV above r²SCAN's, whose gap is 5.75 eV with the supercell's settings. Unless it is said below, a deep level stays put while those edges move, so its depth changes by that edge's shift.", "At a charge of −3, its 3 nearest O (at first 1.38 Å away) move by 0.2 to 0.8 Å outwards. At a charge of −2, with one unpaired electron and 69% of the atoms' spin on one O, its 3 nearest O (at first 1.38 Å away) move by 0.1 to 0.7 Å outwards. At a charge of −1, one O atom nearby moves 1.1 Å, and then has 1 O at 1.52 Å, while one other O atom moves 0.7 Å away from the site. At a charge of 0, with one unpaired electron and 88% of the atoms' spin on two O, one O atom nearby moves 1.0 Å, and then has 1 O at 1.36 Å, while one other O atom moves 0.6 Å away from the site. At a charge of +1, one O atom nearby moves 1.1 Å, into the empty site, and then has 2 O at 1.45 Å.", "At a charge of −2 the defect can capture an electron from the conduction-band bottom, which frees 3.56 eV. The atoms then move, by 4.0 amu^½ Å in mass-weighted distance, and give 1.38 eV to phonons, so the emission peaks at 2.18 eV. Of that relaxation, 0.42 eV is the correction for the cell's size, mostly for the ions' polarisation beyond it. The motion and its forces are only those within the cell. By the forces that set off that motion, the phonons' mean energy is 50 meV, and so the Huang–Rhys factor is 27. That makes the band 0.62 eV wide at half its height in the cold, and 0.72 eV at 300 K. The two states' parabolas cross 0.86 eV up, which is the classical barrier to capture without light. Any error in HSE06's gap passes into these energies. Stiff modes rule the phonons' mean energy, so the Huang–Rhys factor is a lower bound. The electron is taken from its band's edge, though by this method it first traps itself in this crystal, by 1.00 eV, which would lower the zero-phonon line by as much. In our tests in GaN, this method's emission peaks were 0.15 to 0.9 eV too low.", "With the Fermi level at the valence-band top, the formation energy is 2.05 eV at a charge of +3. By these runs that charge is never stable, and in a larger cell the defect may not keep it.", "O₂ is taken as no richer than at 1000 K and 1 bar, and all else is at 0 K. With the Fermi level less than 2.74 eV below the conduction-band bottom its energy is below zero, so it would form until it had pushed the Fermi level back.", "The size correction reaches 1.6 eV, so the energy at a charge of −3 is less sure. By this method, the last hole at a charge of +2 is bound hardly more deeply, if at all, than one that traps itself in the perfect crystal, which gains 0.98 eV with its self-interaction avoided. So it may belong or pass to the host, and that charge may not be stable. The charge −2 is stable by only 0.10 eV, which is within this method's error, so it may not be stable at all. Its structure at a charge of +2 isn't described here, and may differ by bonds that are broken or made. Only the nearest neighbours are listed, so longer bonds may be left out. HSE06 often makes so wide a gap too narrow, by a few tenths of an eV or, in the widest, by over 2 eV, so levels may lie further from one edge or both than is given, and one just inside the true gap may be missed. The edges' error also passes into the formation energies of charged states, and of those with a shallow or localised carrier."], "on_the_method": {"known_error": "This sort of defect wasn't checked systematically, but donors' levels deeper than 0.1 eV were 0.4 eV from measured ones on average, and anion vacancies' 0.6 eV; formation energies were 0.5 eV off for Schottky and Frenkel pairs, nearly all in halides, and a like calculation of neutral oxygen vacancies was 0.8 eV off."}}, "run_times": {"this_property": ["Our DFT code, r²SCAN single point (32 atoms, 3×3×3 k-mesh): 13 s on 4 vCPUs (AMD EPYC).", "Our DFT code, HSE06 single point with band energies (32 atoms, 3×3×3 k-mesh, bands at 1 k-point): 1.7 min on 16 vCPUs (Intel Xeon).", "Our DFT code, r²SCAN single point with band energies (32 atoms, 4×4×4 k-mesh, bands at 4 k-points): 12 s on 16 vCPUs (Intel Xeon).", "Our DFT code, r²SCAN DFPT Γ-point phonons, permittivity and Born charges with their ground state (32 atoms, 3×3×3 k-mesh, further k-points of its own for the field's response): 59 s on 16 vCPUs (AMD EPYC).", "pydefect, finite-size charge corrections, 50 runs: 1 to 3 s each on 4 vCPUs, summing to 1.8 min.", "Its runs, timed or not, include those on the perfect crystal, and any on an element, but not those behind its hull of competing phases."]}}